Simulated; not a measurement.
{"formula": "CaLa2O4", "space_group": "Fd-3m", "property": "elastic stiffness", "method": {"name": "r²SCAN, from the stresses under strains of about 1% with the atoms relaxed, at 0 K", "program": "dft", "known_error": "In our tests of r²SCAN on semiconductors and insulators without moments, the bulk modulus was typically 6% from the measured one (167 crystals), and the shear modulus 4%, mostly too high (57)."}, "notes": ["The constants are the independent ones, in Voigt's notation.", "The first three moduli are a polycrystal's, as Hill's means of Reuss's and Voigt's bounds, and they give the sound speeds and the Debye temperature. The hydrostatic bulk modulus is a single crystal's, in the limit of zero pressure. The minimum conductivity is Cahill's estimate of what vibrations alone would carry in the same solid fully disordered, at high temperature, and isn't the crystal's.", "An elastically stable crystal can still have unstable vibrations.", "The remaining notes are on the crystal's structure and ground state.", "The gap in r²SCAN is typically 20 to 30% too narrow, by our tests."], "caution": "The crystal's structure or ground state is in some doubt; see the notes after the results.", "values": {"bulk_modulus_GPa": 95.8, "shear_modulus_GPa": 37.0, "young_modulus_GPa": 98.4, "poisson_ratio": 0.33, "elastically_stable": true, "elastic_constants_GPa": {"C11": 138, "C12": 74.8, "C44": 41.3}, "density_g_per_cm3": 4.86, "hydrostatic_bulk_modulus_GPa": 95.8, "bulk_modulus_bounds_GPa": [95.8, 95.8], "shear_modulus_bounds_GPa": [36.7, 37.4], "universal_anisotropy_index": 0.09, "bulk_over_shear_modulus": 2.59, "young_moduli_along_x_y_z_GPa": [85.0, 85.0, 85.0], "linear_compressibilities_along_x_y_z_per_TPa": [3.48, 3.48, 3.48], "longitudinal_sound_speed_km_per_s": 5.46, "transverse_sound_speed_km_per_s": 2.76, "mean_sound_speed_km_per_s": 3.09, "debye_temperature_K": 347, "minimum_lattice_thermal_conductivity_W_per_m_K": 0.87}, "structure": {"origin_choice": 2, "cell": {"a": 10.143}, "sites": [["Ca", "8a", 0.125, 0.125, 0.125], ["La", "16d", 0.5, 0.5, 0.5], ["O", "32e", 0.2598, 0.2598, 0.2598]], "relaxed_in": "r²SCAN", "starting_structure": "a calculated one from the Open Quantum Materials Database"}, "ground_state": {"method": "r²SCAN", "program": "dft", "energy_above_hull_meV_per_atom": 158, "magnetic_order": "none"}, "notes_on_the_results": {"notes": ["The remaining notes are on the crystal's structure and ground state.", "Another structure of this formula, one built by analogy with a form of BaLa₂O₄, in space group Pnma, lies 27 meV per atom below the crystal."]}, "run_times": {"this_property": ["r²SCAN relaxation in a fixed cell for the elastic constants, 2 runs (14 atoms, 4×4×4 k-mesh, 3 steps): 8 to 10 s each on 16 vCPUs (AMD EPYC).", "r²SCAN relaxation in a fixed cell for the elastic constants (14 atoms, 4×4×4 k-mesh, 1 step): 8 s on 4 vCPUs (AMD EPYC).", "Together these used 5.3 vCPU-minutes."]}}